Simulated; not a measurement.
{"material": "amorphous SiO₂/largely crystalline HfO₂ with an oxide layer of 50% Be and 50% Tm", "family": "dipole layers between amorphous silica and largely crystalline hafnia", "design": {"dopant": "Be", "codopant": "Tm", "share": 50}, "added_cations_1e14_per_cm2": {"Be": 3.63, "Tm": 3.63}, "method": "Learned potentials made this structure. NEP89 quenched the two films, and PET-MAD relaxed them, and then, with every mass set to 25 u, melted the middle of the stack at 5000 K, held it at 3200 K for 4.5 ps, cooled it to 1400 K in 9 ps and then to 100 K, and relaxed it. r²SCAN in our DFT code at 500 eV (PAW, Γ point, dipole correction) then relaxed it for up to 12 steps, towards 0.12 eV/Å. Atoms tagged 0 stayed where the potentials put them, and those tagged 2 moved as one body. The undoped stacks' and crystalline oxides' values were calculated beforehand in our DFT code, with the same PAW files. A threshold shift is the vacuum step of a blank, which is the same stack with a layer of HfO₂, less this stack's. The learned potential is poor for open 4f shells, so it melted Lu in place of Tm, and only the DFT relaxation tells the two apart. There Tm is trivalent, with its 4f electrons held in the core, so their levels are left out of the gap.", "check_against_measurements": "This method missed its check: for six elements, differences between mean shifts were 0.32 V off, where 0.25 was allowed and predicting no change gives 0.44. That supports a large change's direction, and not its size. The other quantities are unchecked. No measured shift was compared for Be. No measured shift was compared for Tm.", "limits": "There is no silicon channel, gate metal or fixed charge, and the layer was put at the interface by hand. The potentials have no explicit long-range electrostatics. PET-MAD's energies favour large dipoles more than r²SCAN's do, so it probably exaggerates differences between layers. The slab's free faces can set its gap. The melt's height is fixed by an assumed volume for each oxide, which the added thickness mostly repeats.", "note": "This is one small glass. Its step scatters from glass to glass by 0.6 to 1.2 V, depending on the layer, so only the mean of many is a prediction. A state's shares are as our DFT code divides it among the atoms, and another division would give other shares.", "caution": "Some of these results are doubtful; see the notes after them.", "zero_of_the_shifts": "The blank only adds HfO₂ to HfO₂, which should shift nothing, yet its vacuum step lies 0.26 ± 0.05 V from that of the stack with no layer, for an unknown cause. So the zero of these shifts is unsure by about that much, and those from the blank were mostly more negative than the measured ones. This layer's mean shift is negative from the blank and positive from the stack with no layer, so the calculation doesn't show which way it moves a threshold.", "threshold_shift_of_all_cells_V": {"mean": -0.06, "standard_error": 0.083, "cells": 127, "mean_from_the_stack_with_no_layer": 0.203}, "r2SCAN": {"vacuum_step_hafnia_less_silica_eV": -1.863, "slab_gap_eV": 3.44, "highest_filled_state_shares": {"O": 0.95, "Si": 0.0, "Hf": 0.05, "Tm": 0.0, "Be": 0.0}, "lowest_empty_state_shares": {"O": 0.4, "Si": 0.0, "Hf": 0.6, "Tm": 0.0, "Be": 0.0}, "threshold_shift_V": 0.168, "largest_force_left_eV_per_angstrom": 0.104, "dopants": {"Be": {"effective_coordination_number": 3.19, "oxygen_bond_angstrom": 1.569, "share_of_its_oxygens_on_Si": 0.58, "share_of_its_oxygens_on_Hf": 0.58}, "Tm": {"effective_coordination_number": 5.13, "oxygen_bond_angstrom": 2.222, "share_of_its_oxygens_on_Si": 0.55, "share_of_its_oxygens_on_Hf": 0.55}}, "Si_O_Si_bridges": 39, "oxygens_on_one_Si": 18, "O_O_bonds": 0}, "structure_from_the_learned_potentials": {"cell_angstrom": [10.5, 10.5, 28.0], "elements": "O O O O O Si Si O O O O O O O Si O O Si O O O Si Si Si Si O O Si O O O Si O Si O O O O O O O Si O O O Si O Si O O Si Si O O Si O Si O O Si Si O O O Si O Si O O Si O Si O O O O Hf Hf O Hf Hf O O O O O O O O Hf O O Hf Hf O Hf O Hf Hf O O O Hf O Hf Hf O Hf O Hf O O O O Hf O Hf Hf O Hf O Hf O Hf O O O O O O O O O O O O O O O Hf Hf Hf O O Tm O O O Tm Be Be O Be O Be O Tm Tm O O O O", "tags": "000100001100000111100001011101001111100100100110101111101101001110011110211212212211111222212122211111211222112122121222111211122212112221212112111111111111111111", "positions_angstrom": [[8.595, 2.858, 5.129], [7.49, 2.323, 7.439], [4.572, 2.184, 7.723], [2.624, 4.525, 11.783], [8.938, 7.068, 8.38], [7.246, 3.088, 6.03], [4.482, 1.883, 6.134], [7.182, 4.684, 6.312], [7.86, 3.783, 12.043], [4.609, 0.0, 9.418], [0.291, 10.341, 7.793], [3.583, 8.041, 5.677], [9.866, 8.601, 6.087], [5.073, 6.066, 6.241], [10.054, 2.414, 5.731], [8.432, 5.845, 10.579], [3.731, 4.857, 9.535], [4.764, 1.594, 9.226], [10.391, 4.113, 11.224], [5.875, 2.416, 5.45], [7.478, 7.368, 6.278], [3.532, 6.531, 6.281], [8.811, 2.454, 8.361], [5.358, 7.704, 11.058], [6.568, 6.095, 6.815], [8.632, 3.671, 9.372], [2.198, 9.297, 10.333], [0.222, 3.042, 14.62], [2.935, 6.519, 7.801], [3.857, 2.133, 10.513], [10.207, 0.818, 5.393], [3.209, 9.513, 6.264], [0.372, 1.495, 14.109], [0.822, 9.627, 11.165], [1.029, 0.566, 11.789], [1.52, 9.934, 15.704], [8.997, 1.14, 9.264], [2.65, 5.409, 5.467], [6.499, 6.269, 8.436], [6.15, 2.087, 9.994], [4.184, 0.282, 5.889], [2.167, 3.931, 6.008], [1.298, 5.74, 9.874], [8.343, 9.506, 7.906], [10.048, 2.59, 7.341], [7.705, 6.749, 9.458], [5.676, 1.341, 12.604], [9.527, 10.202, 8.803], [5.09, 3.831, 11.918], [0.786, 3.398, 5.305], [4.061, 4.86, 11.108], [2.827, 0.305, 15.472], [10.057, 9.448, 10.124], [4.334, 7.971, 9.838], [1.147, 5.092, 11.399], [2.064, 4.099, 7.642], [3.519, 9.29, 9.413], [2.92, 0.67, 13.852], [1.741, 9.798, 5.669], [8.81, 4.289, 10.847], [8.673, 8.107, 7.111], [3.147, 9.31, 7.867], [0.451, 8.585, 12.376], [5.165, 8.662, 12.302], [7.907, 8.135, 15.103], [3.262, 2.797, 5.603], [2.335, 5.307, 8.713], [6.875, 7.773, 10.428], [6.758, 9.259, 14.932], [5.284, 2.269, 11.402], [5.532, 6.333, 15.404], [0.245, 10.005, 6.203], [3.943, 2.815, 22.805], [5.038, 3.181, 15.072], [4.542, 4.608, 17.174], [1.502, 2.814, 22.865], [8.7, 1.089, 18.683], [2.651, 4.564, 22.44], [9.151, 8.063, 20.851], [3.695, 8.181, 18.628], [0.062, 6.313, 21.341], [9.192, 9.819, 22.801], [10.054, 5.843, 18.508], [1.907, 4.405, 17.276], [4.278, 10.11, 15.695], [5.212, 9.978, 19.244], [7.981, 1.036, 16.614], [9.191, 2.818, 22.803], [6.75, 2.816, 22.858], [2.65, 1.063, 22.439], [6.431, 1.066, 21.04], [7.547, 6.297, 19.003], [7.897, 4.565, 22.432], [3.473, 4.57, 18.878], [1.501, 9.812, 22.864], [0.064, 2.815, 21.335], [9.154, 1.072, 20.847], [1.005, 2.489, 17.8], [4.022, 1.12, 18.747], [8.055, 9.683, 18.625], [8.234, 6.974, 13.989], [0.792, 6.445, 15.203], [2.65, 8.062, 22.441], [9.396, 8.889, 14.971], [10.242, 7.377, 13.741], [5.312, 6.316, 21.331], [6.426, 4.566, 21.041], [7.898, 8.065, 22.433], [0.096, 8.188, 17.722], [6.758, 2.74, 16.466], [3.903, 1.066, 20.853], [0.935, 5.974, 12.754], [6.75, 6.316, 22.856], [3.944, 9.818, 22.81], [8.836, 7.815, 18.492], [3.902, 8.07, 20.854], [1.207, 6.584, 17.28], [7.9, 1.066, 22.43], [1.179, 1.065, 21.049], [0.066, 9.813, 21.334], [5.403, 8.076, 17.577], [8.538, 4.527, 18.798], [2.505, 2.618, 19.062], [5.313, 2.815, 21.332], [5.394, 1.414, 17.245], [10.103, 2.959, 19.165], [7.583, 2.706, 18.565], [1.177, 4.566, 21.054], [1.503, 6.313, 22.871], [3.946, 6.316, 22.807], [1.652, 3.809, 14.484], [6.751, 9.816, 22.859], [3.292, 5.529, 14.633], [2.356, 6.458, 18.988], [9.148, 4.572, 20.848], [3.899, 4.57, 20.851], [9.192, 6.315, 22.812], [4.936, 2.946, 19.331], [1.179, 8.06, 21.052], [3.303, 3.743, 15.733], [5.312, 9.816, 21.335], [6.055, 6.174, 17.425], [2.64, 1.764, 16.382], [6.428, 8.067, 21.042], [10.129, 0.241, 15.771], [7.403, 4.624, 17.05], [3.098, 7.254, 16.709], [10.302, 2.764, 16.171], [6.218, 9.929, 17.044], [1.516, 0.92, 13.148], [3.966, 6.595, 15.565], [7.374, 3.408, 14.605], [1.717, 5.454, 14.208], [4.914, 6.182, 11.604], [8.372, 3.562, 13.466], [4.921, 6.148, 19.189], [5.111, 10.17, 13.655], [5.895, 4.776, 13.896], [9.744, 3.975, 13.839], [7.837, 7.574, 16.67], [10.486, 0.706, 17.895], [2.823, 9.945, 18.438]]}, "structure_after_r2SCAN": {"cell_angstrom": [10.5, 10.5, 28.0], "elements": "O O O O O Si Si O O O O O O O Si O O Si O O O Si Si Si Si O O Si O O O Si O Si O O O O O O O Si O O O Si O Si O O Si Si O O Si O Si O O Si Si O O O Si O Si O O Si O Si O O O O Hf Hf O Hf Hf O O O O O O O O Hf O O Hf Hf O Hf O Hf Hf O O O Hf O Hf Hf O Hf O Hf O O O O Hf O Hf Hf O Hf O Hf O Hf O O O O O O O O O O O O O O O Hf Hf Hf O O Tm O O O Tm Be Be O Be O Be O Tm Tm O O O O", "tags": "000100001100000111100001011101001111100100100110101111101101001110011110211212212211111222212122211111211222112122121222111211122212112221212112111111111111111111", "positions_angstrom": [[8.595, 2.858, 5.129], [7.49, 2.323, 7.439], [4.572, 2.184, 7.723], [2.604, 4.773, 11.808], [8.938, 7.068, 8.38], [7.246, 3.088, 6.03], [4.482, 1.883, 6.134], [7.182, 4.684, 6.312], [7.89, 3.534, 11.771], [4.504, 0.11, 9.487], [0.291, 10.341, 7.793], [3.583, 8.041, 5.677], [9.866, 8.601, 6.087], [5.073, 6.066, 6.241], [10.054, 2.414, 5.731], [8.448, 5.835, 10.613], [3.727, 4.949, 9.556], [4.756, 1.682, 9.254], [10.463, 4.092, 11.177], [5.875, 2.416, 5.45], [7.478, 7.368, 6.278], [3.532, 6.531, 6.281], [8.811, 2.454, 8.361], [5.366, 7.86, 11.003], [6.568, 6.095, 6.815], [8.728, 3.775, 9.235], [2.184, 9.351, 10.39], [-0.105, 3.546, 14.336], [2.935, 6.519, 7.801], [3.923, 2.337, 10.528], [10.207, 0.818, 5.393], [3.209, 9.513, 6.264], [-0.0, 1.999, 13.792], [0.767, 9.742, 11.146], [0.885, 0.742, 11.624], [1.207, 10.557, 15.456], [8.999, 1.147, 9.274], [2.65, 5.409, 5.467], [6.499, 6.269, 8.436], [6.188, 2.158, 9.944], [4.184, 0.282, 5.889], [2.167, 3.931, 6.008], [1.244, 5.787, 9.788], [8.343, 9.506, 7.906], [10.048, 2.59, 7.341], [7.715, 6.732, 9.457], [5.679, 1.602, 12.6], [9.527, 10.202, 8.803], [5.192, 4.091, 11.824], [0.786, 3.398, 5.305], [4.05, 5.037, 11.12], [2.543, 0.888, 15.252], [10.042, 9.414, 10.098], [4.353, 8.053, 9.771], [1.106, 5.217, 11.324], [2.064, 4.099, 7.642], [3.477, 9.358, 9.418], [2.639, 1.252, 13.643], [1.741, 9.798, 5.669], [8.883, 4.25, 10.753], [8.673, 8.107, 7.111], [3.147, 9.31, 7.867], [0.333, 8.808, 12.415], [5.168, 8.916, 12.155], [7.502, 8.543, 14.828], [3.262, 2.797, 5.603], [2.335, 5.307, 8.713], [6.904, 7.778, 10.432], [6.416, 9.723, 14.686], [5.398, 2.521, 11.358], [5.127, 6.991, 15.182], [0.245, 10.005, 6.203], [3.57, 3.424, 22.484], [4.808, 3.947, 14.873], [4.128, 5.283, 16.922], [1.128, 3.423, 22.544], [8.382, 1.662, 18.351], [2.278, 5.173, 22.119], [8.778, 8.672, 20.53], [3.307, 8.816, 18.332], [-0.311, 6.922, 21.02], [8.819, 10.428, 22.48], [9.72, 6.502, 18.315], [1.515, 4.992, 16.994], [3.958, 10.629, 15.491], [4.849, 10.597, 18.912], [7.674, 1.53, 16.33], [8.818, 3.427, 22.482], [6.377, 3.425, 22.537], [2.277, 1.672, 22.118], [6.058, 1.675, 20.719], [7.188, 6.86, 18.731], [7.524, 5.174, 22.111], [3.043, 5.191, 18.589], [1.128, 10.421, 22.543], [-0.309, 3.424, 21.014], [8.78, 1.681, 20.526], [0.673, 3.027, 17.491], [3.678, 1.748, 18.41], [7.716, 10.259, 18.362], [7.655, 7.231, 13.82], [0.346, 6.836, 14.935], [2.277, 8.671, 22.12], [9.014, 9.172, 14.55], [9.79, 7.516, 13.427], [4.939, 6.925, 21.01], [6.053, 5.175, 20.72], [7.524, 8.674, 22.112], [-0.354, 8.781, 17.253], [6.468, 3.291, 16.176], [3.53, 1.675, 20.532], [0.709, 6.253, 12.497], [6.377, 6.925, 22.536], [3.57, 10.427, 22.49], [8.479, 8.391, 18.22], [3.529, 8.679, 20.533], [0.83, 7.165, 16.981], [7.527, 1.675, 22.11], [0.806, 1.674, 20.728], [-0.307, 10.422, 21.013], [5.023, 8.659, 17.314], [8.204, 5.129, 18.475], [2.145, 3.23, 18.78], [4.94, 3.424, 21.011], [5.098, 1.993, 16.928], [9.772, 3.551, 18.843], [7.285, 3.306, 18.224], [0.804, 5.175, 20.733], [1.13, 6.922, 22.55], [3.573, 6.925, 22.486], [1.345, 4.266, 14.229], [6.378, 10.425, 22.538], [2.873, 6.122, 14.45], [1.965, 7.084, 18.688], [8.775, 5.18, 20.527], [3.526, 5.178, 20.53], [8.819, 6.924, 22.491], [4.587, 3.554, 19.0], [0.806, 8.669, 20.731], [3.019, 4.34, 15.465], [4.939, 10.425, 21.014], [5.675, 6.768, 17.193], [2.411, 2.327, 16.185], [6.055, 8.676, 20.721], [9.751, 0.587, 15.471], [7.035, 5.237, 16.71], [2.663, 7.915, 16.413], [9.966, 3.288, 15.881], [5.898, 10.494, 16.774], [1.221, 1.372, 12.932], [3.558, 7.205, 15.328], [7.135, 3.822, 14.341], [1.381, 5.906, 13.987], [4.856, 6.397, 11.664], [8.136, 3.802, 13.234], [4.537, 6.76, 18.923], [4.751, 10.489, 13.426], [5.854, 5.523, 13.77], [9.406, 4.556, 13.607], [7.456, 8.111, 16.429], [10.15, 1.245, 17.587], [2.428, 10.57, 18.201]]}, "notes_on_the_results": {"known_limit": "Where our DFT code holds a lanthanide's 4f shell in the core, it uses pslibrary's PAW files with an added f projector. That projector was set by agreement with VASP, so a repeat in VASP isn't wholly independent. "}, "run_times": ["melt and quench of 2 cells with the learned potential PET-MAD, 64 runs (162 atoms): 2,083 to 5,245 s each on 4 vCPUs (AMD EPYC, Intel Xeon).", "r²SCAN relaxation in our DFT code, 128 runs (162 atoms): 116 to 1,040 s each on 16 vCPUs (AMD EPYC, Intel Xeon).", "HSE06 single point in our DFT code, 4 runs (162 atoms): 441 to 1,067 s each on 16 vCPUs (AMD EPYC, Intel Xeon)."]}